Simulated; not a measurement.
{"formula": "AgBr2Cl6", "space_group": "C2/c", "property": "electric field gradients and quadrupole couplings", "method": {"name": "r²SCAN+rVV10", "program": "dft", "known_error": "In our tests on 74 crystals, none a known magnet or with a U, 83 quadrupole couplings lay typically 10% from the measured ones, but small ones can be far off, and in four salts with nearly degenerate d orbitals Fe's Mössbauer splittings were mostly 1.6 to 3 times too large."}, "notes": ["The gradients are for atoms at rest. Vzz is the tensor's principal value of largest size. A coupling is the size of eQVzz/h, for the isotope's tabulated quadrupole moment Q (Stone, IAEA, INDC(NDS)-0833, 2021). A site's number counts its element's sites in the structure's order.", "The gradients are those of the magnetic state, whose order, uneven filling of the orbitals or slight distortion can give a site a gradient or an asymmetry that the structure's symmetry forbids. Where it makes a site's atoms differ, the largest is given. An NQR line leaves out the hyperfine field of that order, which would split it.", "The remaining notes are on the crystal's structure and ground state.", "Without a U, the gap in r²SCAN+rVV10 of a compound with moments on an open d shell can be several times too narrow.", "r²SCAN+rVV10 can choose the wrong magnetic order, or give one to a crystal that really has none."], "caution": "Some of these results are doubtful; see the notes after them.", "structure": {"cell": {"a": 9.6, "b": 11.534, "c": 10.062, "beta": 90.22}, "sites": [["Ag", "4e", 0, 0.2746, 0.25], ["Br", "8f", 0.2435, -0.0251, 0.7563], ["Cl", "8f", 0.0895, 0.1261, 0.404], ["Cl", "8f", 0.1055, 0.4253, 0.392], ["Cl", "8f", 0.2444, 0.1813, 0.9348]], "relaxed_in": "r²SCAN+rVV10", "starting_structure": "a calculated one from the Alexandria database"}, "values": {"sites": {"Ag": {"Vzz_1e21_V_per_m2": -1.11, "asymmetry": 0.78}, "Br": {"Vzz_1e21_V_per_m2": 120, "asymmetry": 0.19, "isotope": "79Br", "quadrupole_coupling_size_MHz": 895, "highest_NQR_line_MHz": 450}, "Cl1": {"Vzz_1e21_V_per_m2": -21.9, "asymmetry": 0.73, "Vzz_axis": "at 90° to its shortest bond (to Br)", "isotope": "35Cl", "quadrupole_coupling_size_MHz": 43.2, "highest_NQR_line_MHz": 23.4}, "Cl2": {"Vzz_1e21_V_per_m2": -22.2, "asymmetry": 0.84, "Vzz_axis": "at 90° to its shortest bond (to Br)", "isotope": "35Cl", "quadrupole_coupling_size_MHz": 43.8, "highest_NQR_line_MHz": 24.3}, "Cl3": {"Vzz_1e21_V_per_m2": 51.5, "asymmetry": 0.07, "Vzz_axis": "towards a neighbouring Cl", "isotope": "35Cl", "quadrupole_coupling_size_MHz": 102, "highest_NQR_line_MHz": 50.9}}}, "ground_state": {"method": "r²SCAN+rVV10", "program": "dft", "energy_above_hull_meV_per_atom": 43, "magnetic_order": "antiferromagnetic"}, "notes_on_the_results": {"notes": ["By Löwdin's projections, Cl1's p orbital along the axis of Vzz holds 1.99 electrons, and the two across it 1.64 each on average; Cl2's p orbital along the axis of Vzz holds 1.99 electrons, and the two across it 1.64 each on average; Cl3's p orbital along the axis of Vzz holds 1.12 electrons, and the two across it 1.97 each on average. These counts move charge from anions to cations, so they compare only between sites with like neighbours, and to about 0.03 electron. In our tests such counts followed large changes of a gradient, but not always those of about 10%.", "Where the asymmetry is near 1, Vzz's sign and axis say little.", "The remaining notes are on the crystal's structure and ground state.", "The crystal's relaxation moved far from the starting structure."]}, "run_times": {"this_property": ["r²SCAN+rVV10 single point with electric field gradients (36 atoms, 32 k-points, spin-polarised): 37 s on 16 vCPUs (AMD EPYC).", "r²SCAN+rVV10 single point (36 atoms, 32 k-points, spin-polarised): 46 s on 16 vCPUs (AMD EPYC).", "Together these used 22 vCPU-minutes."]}}